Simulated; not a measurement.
{"formula": "Mg2ZrS4", "space_group": "Cmcm", "property": "band gap under pressure", "method": {"name": "r²SCAN, from cells of slightly less and more volume with the shape and atoms relaxed, at 0 K", "program": "dft", "known_error": "In our tests of r²SCAN on nine mostly stiff crystals without moments, the gap's dE/d ln V was on average 1.0 eV from the measured one and its dE/dP 7 meV per GPa, though a soft crystal's error per GPa can be many times that."}, "caution": "Some of these results are doubtful; see the notes after them.", "values": {"gap_slope_with_pressure_meV_per_GPa": -22.8, "gap_slope_with_log_volume_eV": 1.8, "least_direct_gap_slope_with_log_volume_eV": 0.85, "hydrostatic_bulk_modulus_GPa": 79.0}, "structure": {"cell": {"a": 3.554, "b": 12.147, "c": 12.218}, "sites": [["Mg", "8f", 0, 0.3749, 0.0656], ["Zr", "4c", 0, 0.1226, 0.25], ["S", "4a", 0, 0, 0], ["S", "4c", 0, 0.4695, 0.25], ["S", "8f", 0, 0.2796, 0.6214]], "relaxed_in": "r²SCAN", "starting_structure": "a calculated one from the Alexandria database"}, "ground_state": {"method": "r²SCAN", "program": "dft", "energy_above_hull_meV_per_atom": 67, "band_gap_eV": 0.67, "magnetic_order": "none"}, "notes_on_the_results": {"notes": ["With 2% less and more volume (steps of 0.02 in ln V), and the shape and atoms relaxed, the pressure changes by +1.65 and −1.50 GPa, which is a bulk modulus of 79.0 GPa. Each 1% of volume changes a by 0.22%, b by 0.39% and c by 0.39%.", "The r²SCAN gap changes by −36 meV when squeezed and by +36 meV when stretched, so dE/d ln V is 1.80 eV and dE/dP is −22.8 meV per GPa.", "The least direct gap changes by −16 meV when squeezed and by +18 meV when stretched, so its dE/d ln V is 0.85 eV and its dE/dP is −10.7 meV per GPa.", "A slope of under 1 eV in the volume is within the method's error, so even its sign is unsure.", "The remaining notes are on the crystal's structure and ground state.", "At its size, the gap in r²SCAN is typically 20 to 40% too narrow, by our tests, and can be under half the real one."]}, "run_times": {"this_property": ["r²SCAN relaxation in a fixed cell, 6 runs (14 atoms, 225 k-points): from 11 s to 29 s (both of those: 4 steps) on 16 vCPUs, summing to 98 s.", "r²SCAN single point with band energies, 3 runs (14 atoms, bands at 32 k-points): from 17 s (80 k-points) to 18 s (96 k-points) on 4 vCPUs (Intel Xeon), summing to 52 s.", "Together these used 30 vCPU-minutes."]}}